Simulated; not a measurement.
{"formula": "Nb6Si5", "space_group": "Ibam", "property": "orbital make-up of the electronic states", "method": {"name": "r²SCAN, with Löwdin's projections of the states", "program": "our DFT code", "known_error": "In our tests on 61 crystals, our DFT code and VASP agreed within 0.05 eV on a centre and 1 point on a share nine times in ten, but another choice of orbitals often changes a share by 10 to 60% of itself, and typically moves a centre by 0.1 eV, or by 0.3 for an early metal's d and 0.7 for a metal's p."}, "notes": ["Our DFT code projects the states on free atoms' orbitals, made orthogonal by Löwdin's method, and our own script averages over energy, so counts and shares are approximate.", "A shell's centre is the mean energy of the middle 80% of its filled states, over all its element's atoms, and its marks are the means around their 10% and 90% points. Its count includes its share of the bonds, so a formally empty shell has one too.", "Energies are from the Fermi level, and states are counted down to −17 eV. A shell may have gaps between its marks, so its centre is a mean and needn't be a level. Weight in a distant band can pull a mark far out, and the centre too.", "Densities of states are of both spins, and are converged to about 5%, except beside narrow peaks and in dips. Those at the Fermi level are averaged over about 0.1 eV, so beside a steep edge they take in its tail.", "The rest of the states lies in shells that aren't named, such as most elements' outer s, or in no orbital, as between the atoms. Most metals' empty p shells aren't projected on, so their neighbours' counts and shares take in part of that weight."], "structure": {"cell": {"a": 7.928, "b": 16.785, "c": 5.195}, "sites": [["Nb", "8g", 0, 0.3098, 0.25], ["Nb", "8j", 0.1174, 0.1433, 0], ["Nb", "8j", 0.2476, 0.4366, 0], ["Si", "4a", 0, 0, 0.25], ["Si", "8j", 0.0854, 0.5626, 0], ["Si", "8j", 0.2025, 0.7863, 0]], "relaxed_in": "r²SCAN", "starting_structure": "a calculated one from the Open Quantum Materials Database"}, "values": {"filled_shells": {"Nb 4d": {"electrons_per_atom": 4.4, "centre_eV": -2.75, "lower_mark_eV": -6.5, "upper_mark_eV": -0.7}, "Si 3p": {"electrons_per_atom": 2.7, "centre_eV": -3.8, "lower_mark_eV": -6.9, "upper_mark_eV": -1.9}}, "states_at_the_fermi_level_per_eV_per_atom": 0.51, "mean_states_per_eV_per_atom_in_ranges_from_the_fermi_level": {"−1.5 to 0 eV": 0.47, "−0.3 to 0 eV": 0.45, "0 to 0.3 eV": 0.54, "0 to 1.5 eV": 0.6}, "shares_at_the_fermi_level_percent": {"Nb 4d": 84, "Si 3p": 9, "the rest": 6}, "states_at_the_fermi_level_per_eV_per_atom_of_its_element": {"Nb 4d": 0.78, "Si 3p": 0.11}}, "ground_state": {"method": "r²SCAN", "program": "our DFT code", "energy_above_hull_meV_per_atom": 52, "magnetic_order": "none"}, "notes_on_the_results": {"notes": ["Within 1.5 eV of the Fermi level the density of states, per eV and atom and averaged over about 0.1 eV, is highest (0.71) at +0.70 eV. Within 1.5 eV of the Fermi level it is lowest (0.34) at −0.65 eV."]}, "run_times": {"this_property": ["Our DFT code, r²SCAN single point with density of states (22 atoms, 7×7×7 k-mesh, 13×13×13 k-mesh for the density of states): 86 s on 16 vCPUs (AMD EPYC)."]}}